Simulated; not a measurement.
{"formula": "Mg4Te3S", "space_group": "Pmn2_1", "property": "phonon spectrum", "method": {"name": "harmonic phonons by finite displacements in r²SCAN+rVV10", "program": "The DFT code for the forces and phonopy 4.13 for the interpolation, with our own scripts for the force constants and sums", "known_error": "In our tests of r²SCAN on insulators without moments, the highest optical frequency at Γ, without any longitudinal shift, was typically 1.3% from the measured one (91 crystals) and the entropy at 298 K 1.2% (62), with nine in ten within about 6 and 4%, but one soft polar mode was 30% too low."}, "notes": ["The force constants are from frozen waves at 8 distinct wavevectors, on a superlattice that is at least 14 Å across.", "The LO–TO splitting is from Born charges and ε∞ found by perturbation theory with r²SCAN.", "The optical frequencies at Γ are without the shift of the longitudinal modes.", "The sums over the modes are given whether or not the crystal survives to each temperature, and leave out anharmonicity and thermal expansion.", "An instability between the calculated wavevectors could be missed, as could a weak one to a uniform strain.", "The Debye temperature is that of a Debye spectrum with the same mean frequency, and can lie far from the usual one, which rests on the sound waves.", "The dispersion's lines are in the reciprocal axes of the conventional cell, and run from Γ up to the wave that doubles the primitive cell. A point with * is interpolated, which is least sure for the lowest branches, and can make a real mode imaginary. At ζ = 0 the longitudinal modes have their shift for that direction.", "Wavevectors q are in the reciprocal axes of the conventional cell.", "The values leave out spin–orbit coupling.", "The remaining notes are on the crystal's structure and ground state.", "The gap in r²SCAN+rVV10 is typically 20 to 30% too narrow, by our tests.", "With spin–orbit coupling a gap in r²SCAN+rVV10 is usually too narrow, so it needn't be nearer the real one than the gap without."], "caution": "The crystal's structure or ground state is in some doubt; see the notes after the results.", "values": {"has_imaginary_modes": false, "highest_frequency_cm-1": 357, "optical_frequencies_at_gamma_cm-1": [42, 45, 49, 61, 63, 64, 70, 71, 75, 82, 86, 86, 88, 94, 107, 150, 158, 160, 165, 169, 174, 224, 227, 229, 232, 232, 235, 239, 239, 242, 244, 245, 257, 258, 258, 264, 265, 300, 307, 315, 317, 321, 322, 326, 326], "highest_longitudinal_frequency_at_gamma_cm-1": 357, "frequencies_at_zone_boundary_cm-1": {"q = (0, 1/2, 0)": [31, 34, 39, 42, 46, 49, 56, 59, 63, 63, 72, 73, 78, 85, 85, 91, 95, 96, 147, 157, 159, 165, 168, 172, 225, 226, 229, 231, 232, 236, 236, 237, 243, 246, 249, 254, 260, 269, 273, 275, 308, 310, 314, 321, 321, 321, 328, 353], "q = (0, 0, 1/2)": [35, 35, 36, 36, 48, 48, 52, 52, 61, 61, 64, 64, 81, 81, 84, 84, 98, 98, 159, 159, 162, 162, 170, 170, 225, 225, 230, 230, 238, 238, 240, 240, 243, 243, 259, 259, 274, 274, 275, 275, 313, 313, 317, 317, 320, 320, 341, 341], "q = (1/2, 0, 0)": [36, 36, 37, 37, 59, 59, 69, 69, 72, 72, 73, 73, 82, 82, 86, 86, 97, 97, 149, 149, 162, 162, 169, 169, 227, 227, 230, 230, 234, 234, 238, 238, 247, 247, 251, 251, 256, 256, 267, 267, 302, 302, 318, 318, 322, 322, 343, 343], "q = (1/2, 0, 1/2)": [45, 45, 49, 49, 52, 52, 58, 58, 61, 61, 66, 66, 84, 84, 88, 88, 99, 99, 147, 147, 162, 162, 169, 169, 228, 228, 231, 231, 234, 234, 240, 240, 243, 243, 260, 260, 266, 266, 278, 278, 310, 310, 318, 318, 318, 318, 343, 343], "q = (0, 1/2, 1/2)": [47, 47, 49, 49, 52, 52, 54, 54, 57, 57, 66, 66, 68, 68, 75, 75, 104, 104, 150, 150, 166, 166, 168, 168, 226, 226, 231, 231, 234, 234, 235, 235, 244, 244, 259, 259, 275, 275, 286, 286, 314, 314, 318, 318, 322, 322, 343, 343], "q = (1/2, 1/2, 0)": [48, 48, 50, 50, 52, 52, 56, 56, 68, 68, 72, 72, 87, 87, 94, 94, 96, 96, 143, 143, 159, 159, 170, 170, 228, 228, 231, 231, 234, 234, 238, 238, 241, 241, 251, 251, 264, 264, 269, 269, 307, 307, 317, 317, 321, 321, 342, 342], "q = (1/2, 1/2, 1/2)": [52, 52, 54, 54, 55, 55, 60, 60, 61, 61, 70, 70, 73, 73, 76, 76, 110, 110, 155, 155, 157, 157, 158, 158, 230, 230, 231, 231, 233, 233, 236, 236, 240, 240, 266, 266, 271, 271, 276, 276, 316, 316, 319, 319, 328, 328, 335, 335]}, "dispersion_cm-1": {"(ζ, 0, 0)": {"ζ = 0": [0, 0, 0, 42, 45, 49, 61, 63, 64, 70, 71, 75, 82, 85, 86, 88, 94, 107, 150, 158, 161, 165, 169, 174, 225, 227, 229, 232, 232, 235, 239, 239, 244, 244, 256, 257, 258, 264, 265, 266, 300, 307, 317, 321, 322, 326, 326, 352], "ζ = 1/4*": [18, 18, 38, 49, 51, 55, 57, 63, 67, 70, 75, 77, 79, 83, 88, 89, 94, 103, 149, 156, 159, 164, 168, 172, 226, 227, 229, 232, 232, 236, 238, 239, 245, 245, 254, 254, 257, 259, 266, 267, 300, 305, 318, 321, 321, 324, 333, 350], "ζ = 1/2": [36, 36, 37, 37, 59, 59, 69, 69, 72, 72, 73, 73, 82, 82, 86, 86, 97, 97, 149, 149, 162, 162, 169, 169, 227, 227, 230, 230, 234, 234, 238, 238, 247, 247, 251, 251, 256, 256, 267, 267, 302, 302, 318, 318, 322, 322, 343, 343]}, "(0, ζ, 0)": {"ζ = 0": [0, 0, 0, 42, 45, 49, 61, 63, 64, 70, 71, 75, 82, 85, 86, 88, 94, 107, 150, 159, 160, 165, 169, 174, 224, 227, 229, 232, 232, 235, 239, 242, 244, 245, 255, 257, 258, 258, 264, 273, 300, 308, 315, 317, 321, 324, 326, 357], "ζ = 1/4*": [20, 20, 42, 44, 49, 56, 57, 57, 62, 65, 67, 73, 76, 77, 86, 92, 95, 106, 153, 153, 163, 164, 168, 173, 224, 227, 229, 231, 233, 233, 239, 240, 243, 246, 252, 255, 259, 264, 269, 274, 304, 310, 314, 320, 321, 324, 325, 355], "ζ = 1/2": [31, 34, 39, 42, 46, 49, 56, 59, 63, 63, 72, 73, 78, 85, 85, 91, 95, 96, 147, 157, 159, 165, 168, 172, 225, 226, 229, 231, 232, 236, 236, 237, 243, 246, 249, 254, 260, 269, 273, 275, 308, 310, 314, 321, 321, 321, 328, 353]}, "(0, 0, ζ)": {"ζ = 0": [0, 0, 0, 42, 45, 49, 61, 63, 64, 70, 71, 75, 82, 85, 86, 88, 94, 107, 150, 158, 160, 165, 169, 174, 224, 227, 229, 232, 235, 239, 239, 242, 244, 245, 256, 258, 258, 262, 264, 265, 301, 307, 315, 318, 322, 326, 326, 355], "ζ = 1/4*": [20, 21, 42, 43, 49, 50, 56, 57, 60, 65, 66, 69, 78, 81, 83, 86, 88, 111, 155, 162, 162, 163, 168, 170, 224, 227, 230, 230, 237, 238, 238, 241, 243, 244, 259, 260, 267, 267, 268, 270, 307, 310, 315, 318, 322, 323, 330, 351], "ζ = 1/2": [35, 35, 36, 36, 48, 48, 52, 52, 61, 61, 64, 64, 81, 81, 84, 84, 98, 98, 159, 159, 162, 162, 170, 170, 225, 225, 230, 230, 238, 238, 240, 240, 243, 243, 259, 259, 274, 274, 275, 275, 313, 313, 317, 317, 320, 320, 341, 341]}}, "density_of_states": {"bin_width_cm-1": 20, "percent_of_modes": [0, 2, 14, 12, 7, 2, 0, 5, 7, 0, 0, 16, 8, 8, 0, 9, 6, 2]}, "mean_frequency_cm-1": 180, "mean_frequency_by_element_cm-1": {"Mg": 233, "Te": 94, "S": 228}, "debye_temperature_of_the_mean_frequency_K": 346, "widest_gap_cm-1": 50, "branch_groups": [{"branches": 18, "range_cm-1": [0, 111], "kinetic_energy_percent": {"Te": 80, "Mg": 16}}, {"branches": 6, "range_cm-1": [143, 174], "kinetic_energy_percent": {"S": 40, "Mg": 32, "Te": 28}}, {"branches": 16, "range_cm-1": [224, 286], "kinetic_energy_percent": {"Mg": 87, "Te": 12}}, {"branches": 8, "range_cm-1": [300, 357], "kinetic_energy_percent": {"Mg": 65, "S": 34}}], "zero_point_energy_meV_per_atom": 33.6, "vibrational_free_energy_meV_per_atom": {"50 K": 33, "100 K": 28, "200 K": 7, "298 K": -24, "600 K": -162, "1000 K": -403}, "vibrational_entropy_J_per_K_mol_atoms": {"50 K": 5.5, "100 K": 13.2, "200 K": 25.9, "298 K": 34.7, "600 K": 51.4, "1000 K": 64.0}, "isochoric_heat_capacity_J_per_K_mol_atoms": {"50 K": 8.0, "100 K": 14.8, "200 K": 21.1, "298 K": 23.0, "600 K": 24.4, "1000 K": 24.8}, "isochoric_specific_heat_at_298_K_J_per_g_K": 0.36, "mean_on_site_force_constant_N_per_m": {"Mg": 86, "Te": 96, "S": 116}, "rms_displacement_along_one_axis_at_298_K_Å": {"Mg": 0.135, "Te": 0.126, "S": 0.118}, "rms_displacement_along_one_axis_at_0_K_Å": {"Mg": 0.063, "Te": 0.044, "S": 0.056}, "rms_displacement_by_axis_at_298_K_Å": {"Mg": {"a": 0.133, "b": 0.134, "c": 0.138}, "Te": {"a": 0.125, "b": 0.125, "c": 0.127}, "S": {"a": 0.117, "b": 0.118, "c": 0.119}}}, "structure": {"cell": {"a": 8.837, "b": 7.648, "c": 7.172}, "sites": [["Mg", "2a", 0, 0.1335, 0], ["Mg", "2a", 0, 0.8259, 0.4546], ["Mg", "4b", 0.2308, 0.6783, 0.0009], ["Te", "2a", 0, 0.1581, 0.6114], ["Te", "4b", 0.2481, 0.3301, 0.1127], ["S", "2a", 0, 0.8285, 0.1112]], "relaxed_in": "r²SCAN+rVV10", "starting_structure": "a calculated one from the Alexandria database"}, "ground_state": {"method": "r²SCAN+rVV10", "program": "dft", "energy_above_hull_meV_per_atom": 28, "magnetic_order": "none"}, "notes_on_the_results": {"notes": ["The zone's boundary is listed only where a wave doubles the cell. The softest mode there has 79% of its kinetic energy on Te and 17% on Mg, and moves the atoms mostly along a.", "The remaining notes are on the crystal's structure and ground state.", "Learned potentials relaxed some other structures of this formula and put them higher, and DFT didn't calculate them, so one may still be lower."]}, "run_times": {"this_property": ["r²SCAN+rVV10 single point (16 atoms, 32 k-points): 58 s on 4 vCPUs (AMD EPYC).", "r²SCAN+rVV10 single point, 118 runs: from 9 s (16 atoms, 32 k-points) to 38 s (32 atoms, 16 k-points) on 16 vCPUs (AMD EPYC), summing to 44 min.", "r²SCAN DFPT permittivity and Born charges with their ground state (16 atoms, 24 k-points, further k-points of its own for the field's response): 40 s on 16 vCPUs (AMD EPYC).", "phonopy, phonon spectrum and thermal properties from given force constants (16 atoms): 4 s on 4 vCPUs (AMD EPYC).", "phonopy, phonon density of states from given force constants (16 atoms): 3 s on 4 vCPUs (AMD EPYC).", "phonopy, phonon dispersion from given force constants (16 atoms): 3 s on 4 vCPUs (AMD EPYC).", "Together these used 12 vCPU-hours."]}}